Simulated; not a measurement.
{"formula": "UNp2HfN4", "space_group": "P2/m", "property": "band gap", "method": {"name": "HSE06, without phonons or spin–orbit coupling", "program": "dft", "known_error": "In our tests HSE06 left no gap in two magnets that are measured to have one of about 1 eV or more."}, "notes": ["The calculation keeps the crystal's symmetry, so it could miss a gap that needs orbitals or charges to order, or atoms to pair.", "The remaining notes are on the crystal's structure and ground state.", "A partly filled 5f shell has several states in r²SCAN, and a calculation can end in one that is up to 0.1 eV per atom above the lowest, with another gap and another ranking of the magnetic orders. In our tests, r²SCAN's volumes for metals with moments on uranium, plutonium or americium ran from 6% too small to 15% too large. In our tests against measurement, r²SCAN bound U₂N₃ too strongly, by 0.12 to 0.15 eV per atom, though it had UN's formation energy right.", "The ground state's moments on uranium and neptunium are the spins alone, without the orbital moments that spin–orbit coupling brings. The real moments on uranium and neptunium, and their order, may be quite different, and in many such metals they vanish.", "DFT can miss strong correlation in the 5f bands of uranium and neptunium, so the real states at the Fermi level may be quite different.", "r²SCAN can give a metal moments that are too large, or that the real one lacks, and can choose the wrong order."], "caution": "Some of these results are doubtful; see the notes after them.", "values": {"band_gap_eV": 0.0}, "structure": {"cell": {"a": 5.894, "b": 3.366, "c": 5.91, "beta": 108.75}, "sites": [["U", "1a", 0, 0, 0], ["Np", "1f", 0, 0.5, 0.5], ["Np", "1g", 0.5, 0, 0.5], ["Hf", "1e", 0.5, 0.5, 0], ["N", "2m", 0.269, 0, 0.7795], ["N", "2n", 0.2573, 0.5, 0.2255]], "relaxed_in": "r²SCAN", "starting_structure": "a calculated one from the Alexandria database"}, "ground_state": {"method": "r²SCAN", "program": "dft", "energy_above_hull_meV_per_atom": 2, "band_gap_eV": 0.0, "band_gap_with_spin_orbit_eV": 0.0, "magnetic_order": "antiferromagnetic"}, "notes_on_the_results": {"notes": ["The moments change markedly in HSE06: one on U is 0.93 μB and has turned over, against 0.81 μB in r²SCAN."]}, "run_times": {"this_property": ["HSE06 single point with band energies (16 atoms, 72 k-points, bands at 11 k-points, spin-polarised): 53 min on 16 vCPUs (Intel Xeon).", "PBEsol+U single point, 3 runs (16 atoms, 18 k-points, spin-polarised): 13 to 82 s each on 4 vCPUs (AMD EPYC), summing to 1.9 min.", "PBEsol+U search for the lowest filling of the orbitals (16 atoms, 18 k-points, spin-polarised, light settings): 4.6 min on 4 vCPUs (AMD EPYC).", "HSE06 single point with band energies, with its SCF unconverged, 4 runs (16 atoms, 72 k-points, bands at 11 k-points, spin-polarised): 4.4 to 9.3 min each on 16 vCPUs (Intel Xeon), summing to 28 min.", "Together these used 22 vCPU-hours."]}}